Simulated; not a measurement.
{"formula": "Sc4Mg5Ni2", "space_group": "P2/m", "property": "relaxed structure and formation energy", "method": {"name": "r²SCAN", "program": "dft", "known_error": "On alloys and other crystals with few anions or none in our tests, it missed measured formation enthalpies by 0.05 eV per atom and volumes by 1.5% on average. Its competing phases and elements may have used any of our builds. Put on one zero, their energies agreed within 0.13 meV per atom in nine of ten, but about one magnetic run in fifty ended in another state."}, "notes": ["A learned potential took the relaxation's first steps, and DFT finished it. No distortion of lower symmetry was looked for, except any that an order of spins or orbitals brings, so the crystal may be unstable against one.", "The hull is built from a list of measured and predicted phases of these elements, in the same method. Most of those were relaxed by a learned potential and then loosely by DFT, which in a few left the potential's cell as it was.", "In our tests the cohesive energies of 22 transition metals missed by 0.4 eV per atom on average, and a compound carries its elements' errors in proportion.", "The states at the Fermi level are averaged over about 0.1 eV.", "A label such as Sc1 counts that element's sites, in the structure's order.", "The formation energy is relative to hcp Sc (ferromagnetic in r²SCAN, unlike the real metal; the moments lower that metal by about 40 meV per Sc atom), hcp Mg and ferromagnetic fcc Ni.", "Our list of phases has no other structure of this formula, so none was compared."], "values": {"formation_energy_eV_per_atom": -0.186, "energy_above_hull_meV_per_atom": 17, "cohesive_energy_eV_per_atom": 3.27, "band_gap_eV": 0.0, "states_at_fermi_level_per_eV_per_atom": 0.68, "unenhanced_sommerfeld_coefficient_mJ_per_K2_per_mol_of_atoms": 1.61, "density_g_per_cm3": 2.98, "volume_Å3_per_atom": 21.2, "magnetic_order": "none", "dimensions_of_bonding": 3, "is_polar": false, "nearest_neighbours_Å": {"Sc–Ni": 2.54, "Mg–Ni": 2.87, "Mg–Mg": 2.95}, "neighbours": {"Sc1": "4 Ni (2 at 2.63 and 2 at 2.65 Å), 3 Sc (1 at 3.21 and 2 at 3.26 Å) and 6 Mg (2 at 3.22, 2 at 3.25 and 2 at 3.38 Å)", "Sc2": "2 Ni at 2.54 Å (80° apart), 8 Mg at 3.12 to 3.32 Å and 2 Sc at 3.26 Å", "Mg1": "6 Mg (2 at 2.95, 2 at 3.11 and 2 at 3.26 Å) and 4 Sc at 3.31 Å", "Mg2": "1 Ni at 2.99 Å, 5 Mg (1 at 3.11, 1 at 3.19 and 3 at 3.26 Å) and 6 Sc (2 at 3.22, 2 at 3.23 and 2 at 3.38 Å)", "Mg3": "1 Ni at 2.87 Å, 5 Mg (1 at 2.95, 3 at 3.26 and 1 at 3.60 Å) and 6 Sc (2 at 3.12, 2 at 3.25 and 2 at 3.32 Å)", "Ni": "6 Sc (2 at 2.54, 2 at 2.63 and 2 at 2.65 Å), 1 Ni at 2.64 Å and 2 Mg at 2.87 and 2.99 Å"}, "lowest_mixture_of_other_formulas": [{"formula": "Sc2Mg2Ni", "space_group": "I4/mmm", "share_of_atoms": 0.909, "formation_energy_eV_per_atom": -0.223, "structure_is_from": "Alexandria"}, {"formula": "Mg", "share_of_atoms": 0.091}], "energy_above_that_mixture_meV_per_atom": 17}, "structure": {"cell": {"a": 7.7, "b": 3.265, "c": 9.303, "beta": 94.25}, "sites": [["Sc", "2m", 0.3073, 0, 0.5547], ["Sc", "2m", 0.3293, 0, 0.1684], ["Mg", "1b", 0, 0.5, 0], ["Mg", "2n", 0.0427, 0.5, 0.3349], ["Mg", "2n", 0.329, 0.5, 0.8573], ["Ni", "2n", 0.4318, 0.5, 0.3653]], "relaxed_in": "r²SCAN", "before_relaxation": {"source": "a calculated one from the Alexandria database", "space_group": "P2/m", "cell": {"a": 7.668, "b": 3.304, "c": 9.318, "beta": 94.66}, "sites": [["Sc", "2m", 0.3055, 0, 0.5557], ["Sc", "2m", 0.3263, 0, 0.1678], ["Mg", "1b", 0, 0.5, 0], ["Mg", "2n", 0.0414, 0.5, 0.3349], ["Mg", "2n", 0.3329, 0.5, 0.8593], ["Ni", "2n", 0.4309, 0.5, 0.3655]]}}, "notes_on_the_results": {"notes": ["The relaxed crystal is itself among the listed phases, one from Alexandria.", "No lower state came from starting with parallel or opposed spins."]}, "run_times": {"relaxation_and_ground_state": ["The learned potential PET-OMat, first guess at the structure, which DFT may not use (11 atoms): 11 s on 4 vCPUs (AMD EPYC).", "r²SCAN single point, 4 runs (11 atoms): from 13 s (144 k-points, light settings) to 22 s (48 k-points, spin-polarised) on 4 vCPUs (AMD EPYC), summing to 63 s.", "r²SCAN single point, 9 runs: from 9 s (11 atoms, 144 k-points, spin-polarised, light settings) to 19 s (22 atoms, 72 k-points, spin-polarised, light settings) on 16 vCPUs (AMD EPYC), summing to 2.0 min.", "r²SCAN relaxation (11 atoms, 160 k-points, 5 steps): 12 s on 16 vCPUs (AMD EPYC).", "r²SCAN single point with band energies (11 atoms, 180 k-points, bands at 261 k-points): 13 s on 16 vCPUs (AMD EPYC).", "Together these used 43 vCPU-minutes."]}}